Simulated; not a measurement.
{"formula": "ZnZrTe2", "space_group": "Amm2", "property": "plasma frequency and Fermi velocity", "method": {"name": "r²SCAN", "program": "The DFT code and BoltzTraP2 26.3.1", "known_error": "In our tests on 28 metals, its plasma frequencies missed the measured ones by 13% in the median and were mostly too high, most of all in the magnets Fe and FeSn, at 1.7 and 2.6 times the measured."}, "notes": ["BoltzTraP2 interpolated the bands from 2346 irreducible k-points. The sums over the Fermi surface are at 300 K, without spin–orbit coupling. The plasma frequency is Drude's, unscreened. All electrons are taken to have one mean free path λ, which isn't calculated. Correlations that make electrons heavier are left out."], "structure": {"cell": {"a": 4.052, "b": 3.974, "c": 11.906}, "sites": [["Zn", "2a", 0, 0, 0], ["Zr", "2b", 0.5, 0, 0.1709], ["Te", "2a", 0, 0, 0.7656], ["Te", "2b", 0.5, 0, 0.4875]], "relaxed_in": "r²SCAN", "starting_structure": "a calculated one from the Alexandria database"}, "values": {"plasma_frequency_eV": 1.5, "rms_fermi_velocity_1e5_m_per_s": 4.08, "resistivity_times_mean_free_path_1e-16_ohm_m2": 94.4, "lowest_plasma_frequency_eV": 1.25, "highest_plasma_frequency_eV": 1.8, "resistivity_times_mean_free_path_along_best_axis_1e-16_ohm_m2": 80.5, "resistivity_times_mean_free_path_along_worst_axis_1e-16_ohm_m2": 117}, "ground_state": {"method": "r²SCAN", "program": "dft", "energy_above_hull_meV_per_atom": 102, "magnetic_order": "none"}, "notes_on_the_results": {"notes": ["The plasma frequency is 1.80 eV along b, 1.40 along c and 1.25 along a, with a root mean square of 1.50. On their own k-mesh, these sums have 0.12 states per eV and atom at the Fermi level.", "The resistivity times λ is 80.5 × 10⁻¹⁶ Ω m² along b, 92.6 along c and 117 along a, with a harmonic mean of 94.4."]}, "run_times": {"this_property": ["r²SCAN single point with band energies, 5 runs (4 atoms, 480 k-points): from 9 s (bands at 136 k-points) to 56 s (bands at 320 k-points) on 4 vCPUs, summing to 1.7 min.", "r²SCAN single point with band energies, 2 runs (4 atoms, 480 k-points): 19 s (bands at 904 k-points) and 31 s (bands at 2,346 k-points) on 16 vCPUs (Intel Xeon).", "BoltzTraP2, band interpolation and Boltzmann transport, 4 runs (4 atoms, 2 bands): from 4 s (136 irreducible k-points) to 34 s (2,346 irreducible k-points) on 4 vCPUs (AMD EPYC), summing to 48 s.", "Together these used 23 vCPU-minutes."]}}